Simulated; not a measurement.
{"formula": "YbGa2H2", "space_group": "P-3m1", "property": "Bader charges", "method": {"name": "r²SCAN, with Bader's analysis of the density", "program": "our DFT code", "known_error": "In our tests on over 100 crystals, our DFT code's and VASP's mean charges of an element differed by 0.01 e in the median, and by about 0.3 e at most, in perchlorates, where our DFT code's match a calculation with all the electrons."}, "notes": ["A Bader charge is not an oxidation state: in a salt it's usually smaller, and in an alloy it also counts how the atoms share the space.", "Our own script averages the atoms' charges, and gives any maximum of the density on a bond between two like atoms of a non-metal or metalloid to those atoms.", "Electrons between the atoms, as in an electride, count as an atom's unless the density has a maximum there.", "The values leave out spin–orbit coupling.", "The remaining notes are on the crystal's structure and ground state.", "r²SCAN binds trivalent Yb too weakly, by about 0.6 eV for each Yb atom beyond its usual error, and divalent YbCl₂ by 0.4, in our tests against measurement. It also puts Yb's filled 4f levels too high, which narrows the gap of a compound of divalent Yb or closes it."], "structure": {"cell": {"a": 4.215, "c": 4.386}, "sites": [["Yb", "1a", 0, 0, 0], ["Ga", "2d", "1/3", "2/3", 0.4631], ["H", "2d", "1/3", "2/3", 0.0748]], "relaxed_in": "r²SCAN", "starting_structure": "a calculated one from the Alexandria database"}, "values": {"mean_charges_e": {"Yb": 1.49, "Ga": -0.2, "H": -0.55}, "mean_basin_volumes_Å3": {"Yb": 16.2, "Ga": 18.6, "H": 7.0}}, "ground_state": {"method": "r²SCAN", "program": "our DFT code", "energy_above_hull_meV_per_atom": 17, "magnetic_order": "none"}, "notes_on_the_results": {"notes": ["The remaining notes are on the crystal's structure and ground state.", "Spin–orbit coupling takes the ground state's density of states at the Fermi level from 0.12 to 0.38 per eV per atom."]}, "run_times": {"this_property": ["Our DFT code, r²SCAN single point with Bader charges (5 atoms, 1,617 k-points): 25 s on 4 vCPUs (Intel Xeon)."]}}